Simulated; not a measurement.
{"formula": "V4Ru5Pd", "space_group": "P4/mmm", "property": "plasma frequency and Fermi velocity", "method": {"name": "r²SCAN", "program": "The DFT code and BoltzTraP2 26.3.1", "known_error": "In our tests on 28 metals, its plasma frequencies missed the measured ones by 13% in the median and were mostly too high, most of all in the magnets Fe and FeSn, at 1.7 and 2.6 times the measured."}, "notes": ["BoltzTraP2 interpolated the bands from 952 irreducible k-points. The sums over the Fermi surface are at 300 K, without spin–orbit coupling. The plasma frequency is Drude's, unscreened. All electrons are taken to have one mean free path λ, which isn't calculated. Correlations that make electrons heavier are left out.", "These are the figures of the magnetic order that is given, and can change much with that order."], "caution": "The crystal's structure or ground state is in some doubt; see the notes after the results.", "values": {"plasma_frequency_eV": 3.77, "rms_fermi_velocity_1e5_m_per_s": 3.13, "resistivity_times_mean_free_path_1e-16_ohm_m2": 12.0, "lowest_plasma_frequency_eV": 2.07, "highest_plasma_frequency_eV": 4.38, "resistivity_times_mean_free_path_along_best_axis_1e-16_ohm_m2": 8.87, "resistivity_times_mean_free_path_along_worst_axis_1e-16_ohm_m2": 41.8, "spin_polarisation_of_current_percent": 4}, "structure": {"cell": {"a": 2.989, "c": 15.305}, "sites": [["V", "2g", 0, 0, 0.0993], ["V", "2g", 0, 0, 0.2997], ["Ru", "1c", 0.5, 0.5, 0], ["Ru", "2h", 0.5, 0.5, 0.1946], ["Ru", "2h", 0.5, 0.5, 0.3792], ["Pd", "1b", 0, 0, 0.5]], "relaxed_in": "r²SCAN", "starting_structure": "a calculated one from the Alexandria database"}, "ground_state": {"method": "r²SCAN", "program": "dft", "energy_above_hull_meV_per_atom": 67, "magnetic_order": "ferromagnetic", "kind_of_order_is_decided_in_this_method": false}, "notes_on_the_results": {"notes": ["The plasma frequency is 4.38 eV in the ab plane and 2.07 along c, with a root mean square of 3.77.", "The resistivity times λ is 8.87 × 10⁻¹⁶ Ω m² in the ab plane and 41.8 along c, with a harmonic mean of 12.0.", "The mean plasma frequency is 2.72 eV for the majority spin and 2.60 eV for the minority spin, which add in squares. In these sums the two spins have 0.47 and 0.29 states per eV and atom, with root-mean-square velocities of 2.87 and 3.52 × 10⁵ m/s. With one relaxation time, the current's spin polarisation is 4%, in favour of the majority spin.", "The remaining notes are on the crystal's structure and ground state.", "The magnetic order is undecided, since the lowest states are too close to rank with confidence. DFT often gives a metal weak moments that the real one lacks, so this one's may not be real."]}, "run_times": {"this_property": ["r²SCAN single point with band energies, 8 runs (10 atoms, 676 k-points, spin-polarised): from 11 s (bands at 70 k-points) to 49 s (bands at 387 k-points) on 16 vCPUs, summing to 4.0 min.", "BoltzTraP2, band interpolation and Boltzmann transport, 4 runs (10 atoms): from 6 s (26 bands, 70 irreducible k-points) to 20 s (26 bands, 952 irreducible k-points) on 4 vCPUs (AMD EPYC), summing to 45 s.", "Together these used 68 vCPU-minutes."]}}